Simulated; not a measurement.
{"series": "Monolayers of SnS's type, with Ge and X above, Pb and Se below", "what_changes": "the element X", "about": "These values are gathered from the members' own records, and the series may have further members that aren't given here. A pair of members is compared in the methods that have both. The methods disagree on it if two put it in opposite orders, each by more than any stated margin, and it's otherwise too close to tell if one is within that margin. Signs are counted likewise. A percentage is null where the mean size is within the margin. Agreement between methods doesn't show that they're right.", "quantities": [{"quantity": "the size of the polarisation along x, in pC/m", "methods_and_checks": ["Plane-wave PAW DFT in VASP, for free-standing layers with static nuclei, each in its method's own structure. Any values in HSE06 or the RPA are instead single points on the r²SCAN+rVV10 structures. Each layer's type of structure is assumed, and it may never have been made in that form. The layer has two puckered planes, in a rectangular cell of 4 atoms. Its polar shift is the metals' along x (armchair), against the chalcogens that they face across the layer. The barrier is the top of the path over the polar form, with that form's lattice held. A free lattice could instead turn its polar axis by way of the form with the shift along the diagonal, which lies far lower. Polarisations, energies and gaps weren't checked against measurements. r²SCAN+rVV10's polar displacements are 21% off those measured in bulk crystals."], "members": [{"member": "PbGeSSe (Ge and S above, Pb and Se below)", "note": "In r²SCAN+rVV10 another form lies lower.", "r²SCAN+rVV10": 353.0, "r²SCAN": 374.0, "PBEsol": 292.0, "LDA": 292.0, "HSE06": 350.0}, {"member": "PbGeSe₂ (Ge and Se above, Pb and Se below)", "note": "In r²SCAN+rVV10 another form lies lower.", "r²SCAN+rVV10": 304.0, "r²SCAN": 324.0, "PBEsol": 239.0, "LDA": 238.0, "HSE06": 300.0}], "agreement": {"margin": 2.0, "all methods": {"on_each_member's_sign": {"agree": 2, "disagree": 0}, "on_each_pair's_order": {"agree": 1, "disagree": 0}}, "r²SCAN against r²SCAN+rVV10": {"on_each_member's_sign": {"agree": 2, "disagree": 0}, "on_each_pair's_order": {"agree": 1, "disagree": 0}, "mean_difference": 20.5, "mean_absolute_difference_as_percent_of_the_mean_size": 6.2, "mean_absolute_difference_in_changes_between_members_as_percent_of_their_mean_size": 2.0}, "PBEsol against r²SCAN+rVV10": {"on_each_member's_sign": {"agree": 2, "disagree": 0}, "on_each_pair's_order": {"agree": 1, "disagree": 0}, "mean_difference": -63.0, "mean_absolute_difference_as_percent_of_the_mean_size": 19.2, "mean_absolute_difference_in_changes_between_members_as_percent_of_their_mean_size": 8.2}, "LDA against r²SCAN+rVV10": {"on_each_member's_sign": {"agree": 2, "disagree": 0}, "on_each_pair's_order": {"agree": 1, "disagree": 0}, "mean_difference": -63.5, "mean_absolute_difference_as_percent_of_the_mean_size": 19.3, "mean_absolute_difference_in_changes_between_members_as_percent_of_their_mean_size": 10.2}, "HSE06 against r²SCAN+rVV10": {"on_each_member's_sign": {"agree": 2, "disagree": 0}, "on_each_pair's_order": {"agree": 1, "disagree": 0}, "mean_difference": -3.5, "mean_absolute_difference_as_percent_of_the_mean_size": 1.1, "mean_absolute_difference_in_changes_between_members_as_percent_of_their_mean_size": 2.0}}}, {"quantity": "the barrier to uniform reversal with the lattice held, in meV per cell", "methods_and_checks": ["Plane-wave PAW DFT in VASP, for free-standing layers with static nuclei, each in its method's own structure. Any values in HSE06 or the RPA are instead single points on the r²SCAN+rVV10 structures. Each layer's type of structure is assumed, and it may never have been made in that form. The layer has two puckered planes, in a rectangular cell of 4 atoms. Its polar shift is the metals' along x (armchair), against the chalcogens that they face across the layer. The barrier is the top of the path over the polar form, with that form's lattice held. A free lattice could instead turn its polar axis by way of the form with the shift along the diagonal, which lies far lower. Polarisations, energies and gaps weren't checked against measurements. r²SCAN+rVV10's polar displacements are 21% off those measured in bulk crystals."], "members": [{"member": "PbGeSSe (Ge and S above, Pb and Se below)", "note": "In r²SCAN+rVV10 another form lies lower.", "r²SCAN+rVV10": 338.92, "r²SCAN": 402.53, "PBEsol": 178.5, "LDA": 161.67, "HSE06": 341.63}, {"member": "PbGeSe₂ (Ge and Se above, Pb and Se below)", "note": "In r²SCAN+rVV10 another form lies lower.", "r²SCAN+rVV10": 152.78, "r²SCAN": 194.05, "PBEsol": 54.48, "LDA": 46.91, "HSE06": 150.74}], "agreement": {"margin": 0.5, "all methods": {"on_each_member's_sign": {"agree": 2, "disagree": 0}, "on_each_pair's_order": {"agree": 1, "disagree": 0}}, "r²SCAN against r²SCAN+rVV10": {"on_each_member's_sign": {"agree": 2, "disagree": 0}, "on_each_pair's_order": {"agree": 1, "disagree": 0}, "mean_difference": 52.4, "mean_absolute_difference_as_percent_of_the_mean_size": 21.3, "mean_absolute_difference_in_changes_between_members_as_percent_of_their_mean_size": 12.0}, "PBEsol against r²SCAN+rVV10": {"on_each_member's_sign": {"agree": 2, "disagree": 0}, "on_each_pair's_order": {"agree": 1, "disagree": 0}, "mean_difference": -129.0, "mean_absolute_difference_as_percent_of_the_mean_size": 52.6, "mean_absolute_difference_in_changes_between_members_as_percent_of_their_mean_size": 33.4}, "LDA against r²SCAN+rVV10": {"on_each_member's_sign": {"agree": 2, "disagree": 0}, "on_each_pair's_order": {"agree": 1, "disagree": 0}, "mean_difference": -142.0, "mean_absolute_difference_as_percent_of_the_mean_size": 57.6, "mean_absolute_difference_in_changes_between_members_as_percent_of_their_mean_size": 38.3}, "HSE06 against r²SCAN+rVV10": {"on_each_member's_sign": {"agree": 2, "disagree": 0}, "on_each_pair's_order": {"agree": 1, "disagree": 0}, "mean_difference": 0.335, "mean_absolute_difference_as_percent_of_the_mean_size": 1.0, "mean_absolute_difference_in_changes_between_members_as_percent_of_their_mean_size": 2.6}}}, {"quantity": "the energy with no polar shift over the polar form's, on that form's lattice, in meV per cell", "methods_and_checks": ["Plane-wave PAW DFT in VASP, for free-standing layers with static nuclei, each in its method's own structure. Any values in HSE06 or the RPA are instead single points on the r²SCAN+rVV10 structures. Each layer's type of structure is assumed, and it may never have been made in that form. The layer has two puckered planes, in a rectangular cell of 4 atoms. Its polar shift is the metals' along x (armchair), against the chalcogens that they face across the layer. The barrier is the top of the path over the polar form, with that form's lattice held. A free lattice could instead turn its polar axis by way of the form with the shift along the diagonal, which lies far lower. Polarisations, energies and gaps weren't checked against measurements. r²SCAN+rVV10's polar displacements are 21% off those measured in bulk crystals."], "members": [{"member": "PbGeSSe (Ge and S above, Pb and Se below)", "note": "In r²SCAN+rVV10 another form lies lower.", "r²SCAN+rVV10": 460.0, "r²SCAN": 534.85, "PBEsol": 271.72, "LDA": 245.11, "HSE06": 455.0}, {"member": "PbGeSe₂ (Ge and Se above, Pb and Se below)", "note": "In r²SCAN+rVV10 another form lies lower.", "r²SCAN+rVV10": 220.46, "r²SCAN": 269.48, "PBEsol": 94.6, "LDA": 82.32, "HSE06": 211.54}], "agreement": {"margin": 0.5, "all methods": {"on_each_member's_sign": {"agree": 2, "disagree": 0}, "on_each_pair's_order": {"agree": 1, "disagree": 0}}, "r²SCAN against r²SCAN+rVV10": {"on_each_member's_sign": {"agree": 2, "disagree": 0}, "on_each_pair's_order": {"agree": 1, "disagree": 0}, "mean_difference": 61.9, "mean_absolute_difference_as_percent_of_the_mean_size": 18.2, "mean_absolute_difference_in_changes_between_members_as_percent_of_their_mean_size": 10.8}, "PBEsol against r²SCAN+rVV10": {"on_each_member's_sign": {"agree": 2, "disagree": 0}, "on_each_pair's_order": {"agree": 1, "disagree": 0}, "mean_difference": -157.0, "mean_absolute_difference_as_percent_of_the_mean_size": 46.2, "mean_absolute_difference_in_changes_between_members_as_percent_of_their_mean_size": 26.1}, "LDA against r²SCAN+rVV10": {"on_each_member's_sign": {"agree": 2, "disagree": 0}, "on_each_pair's_order": {"agree": 1, "disagree": 0}, "mean_difference": -177.0, "mean_absolute_difference_as_percent_of_the_mean_size": 51.9, "mean_absolute_difference_in_changes_between_members_as_percent_of_their_mean_size": 32.0}, "HSE06 against r²SCAN+rVV10": {"on_each_member's_sign": {"agree": 2, "disagree": 0}, "on_each_pair's_order": {"agree": 1, "disagree": 0}, "mean_difference": -6.96, "mean_absolute_difference_as_percent_of_the_mean_size": 2.0, "mean_absolute_difference_in_changes_between_members_as_percent_of_their_mean_size": 1.6}}}, {"quantity": "the polar shift along x, in Å", "methods_and_checks": ["Plane-wave PAW DFT in VASP, for free-standing layers with static nuclei, each in its method's own structure. Any values in HSE06 or the RPA are instead single points on the r²SCAN+rVV10 structures. Each layer's type of structure is assumed, and it may never have been made in that form. The layer has two puckered planes, in a rectangular cell of 4 atoms. Its polar shift is the metals' along x (armchair), against the chalcogens that they face across the layer. The barrier is the top of the path over the polar form, with that form's lattice held. A free lattice could instead turn its polar axis by way of the form with the shift along the diagonal, which lies far lower. Polarisations, energies and gaps weren't checked against measurements. r²SCAN+rVV10's polar displacements are 21% off those measured in bulk crystals."], "members": [{"member": "PbGeSSe (Ge and S above, Pb and Se below)", "note": "In r²SCAN+rVV10 another form lies lower.", "r²SCAN+rVV10": 0.486, "r²SCAN": 0.533, "PBEsol": 0.387, "LDA": 0.369}, {"member": "PbGeSe₂ (Ge and Se above, Pb and Se below)", "note": "In r²SCAN+rVV10 another form lies lower.", "r²SCAN+rVV10": 0.379, "r²SCAN": 0.422, "PBEsol": 0.278, "LDA": 0.263}], "agreement": {"margin": 0.01, "all methods": {"on_each_member's_sign": {"agree": 2, "disagree": 0}, "on_each_pair's_order": {"agree": 1, "disagree": 0}}, "r²SCAN against r²SCAN+rVV10": {"on_each_member's_sign": {"agree": 2, "disagree": 0}, "on_each_pair's_order": {"agree": 1, "disagree": 0}, "mean_difference": 0.045, "mean_absolute_difference_as_percent_of_the_mean_size": 10.4, "mean_absolute_difference_in_changes_between_members_as_percent_of_their_mean_size": 3.7}, "PBEsol against r²SCAN+rVV10": {"on_each_member's_sign": {"agree": 2, "disagree": 0}, "on_each_pair's_order": {"agree": 1, "disagree": 0}, "mean_difference": -0.1, "mean_absolute_difference_as_percent_of_the_mean_size": 23.1, "mean_absolute_difference_in_changes_between_members_as_percent_of_their_mean_size": 1.9}, "LDA against r²SCAN+rVV10": {"on_each_member's_sign": {"agree": 2, "disagree": 0}, "on_each_pair's_order": {"agree": 1, "disagree": 0}, "mean_difference": -0.116, "mean_absolute_difference_as_percent_of_the_mean_size": 26.9, "mean_absolute_difference_in_changes_between_members_as_percent_of_their_mean_size": 0.9}}}, {"quantity": "the gap, in eV", "methods_and_checks": ["Plane-wave PAW DFT in VASP, for free-standing layers with static nuclei, each in its method's own structure. Any values in HSE06 or the RPA are instead single points on the r²SCAN+rVV10 structures. Each layer's type of structure is assumed, and it may never have been made in that form. The layer has two puckered planes, in a rectangular cell of 4 atoms. Its polar shift is the metals' along x (armchair), against the chalcogens that they face across the layer. The barrier is the top of the path over the polar form, with that form's lattice held. A free lattice could instead turn its polar axis by way of the form with the shift along the diagonal, which lies far lower. Polarisations, energies and gaps weren't checked against measurements. r²SCAN+rVV10's polar displacements are 21% off those measured in bulk crystals."], "members": [{"member": "PbGeSSe (Ge and S above, Pb and Se below)", "note": "In r²SCAN+rVV10 another form lies lower.", "r²SCAN+rVV10": 1.341, "r²SCAN": 1.409, "PBEsol": 0.98, "LDA": 0.953, "HSE06": 1.598}, {"member": "PbGeSe₂ (Ge and Se above, Pb and Se below)", "note": "In r²SCAN+rVV10 another form lies lower.", "r²SCAN+rVV10": 1.257, "r²SCAN": 1.31, "PBEsol": 0.991, "LDA": 0.948, "HSE06": 1.479}], "agreement": {"margin": 0.02, "all methods": {"on_each_member's_sign": {"agree": 2, "disagree": 0}, "on_each_pair's_order": {"agree": 0, "disagree": 0, "too_close_to_tell": 1}}, "r²SCAN against r²SCAN+rVV10": {"on_each_member's_sign": {"agree": 2, "disagree": 0}, "on_each_pair's_order": {"agree": 1, "disagree": 0}, "mean_difference": 0.0605, "mean_absolute_difference_as_percent_of_the_mean_size": 4.7, "mean_absolute_difference_in_changes_between_members_as_percent_of_their_mean_size": 17.9}, "PBEsol against r²SCAN+rVV10": {"on_each_member's_sign": {"agree": 2, "disagree": 0}, "on_each_pair's_order": {"agree": 0, "disagree": 0, "too_close_to_tell": 1}, "mean_difference": -0.313, "mean_absolute_difference_as_percent_of_the_mean_size": 24.1, "mean_absolute_difference_in_changes_between_members_as_percent_of_their_mean_size": 113.1}, "LDA against r²SCAN+rVV10": {"on_each_member's_sign": {"agree": 2, "disagree": 0}, "on_each_pair's_order": {"agree": 0, "disagree": 0, "too_close_to_tell": 1}, "mean_difference": -0.348, "mean_absolute_difference_as_percent_of_the_mean_size": 26.8, "mean_absolute_difference_in_changes_between_members_as_percent_of_their_mean_size": 94.0}, "HSE06 against r²SCAN+rVV10": {"on_each_member's_sign": {"agree": 2, "disagree": 0}, "on_each_pair's_order": {"agree": 1, "disagree": 0}, "mean_difference": 0.24, "mean_absolute_difference_as_percent_of_the_mean_size": 18.4, "mean_absolute_difference_in_changes_between_members_as_percent_of_their_mean_size": 41.7}}}]}